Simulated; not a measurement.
{"formula": "C12H12Br4N2O4", "space_group": "C2/c", "property": "orbital make-up of the electronic states", "method": {"name": "r²SCAN+rVV10, with Löwdin's projections of the states", "program": "our DFT code", "known_error": "In our tests on 61 crystals, our DFT code and VASP agreed within 0.05 eV on a centre and 1 point on a share nine times in ten, but another choice of orbitals often changes a share by 10 to 60% of itself, and typically moves a centre by 0.1 eV, or by 0.3 for an early metal's d and 0.7 for a metal's p."}, "notes": ["Our DFT code projects the states on free atoms' orbitals, made orthogonal by Löwdin's method, and our own script averages over energy, so counts and shares are approximate.", "A shell's centre is the mean energy of the middle 80% of its filled states, over all its element's atoms, and its marks are the means around their 10% and 90% points. Its count includes its share of the bonds, so a formally empty shell has one too.", "Energies are from the valence-band top, and states are counted down to −12 eV. A shell may have gaps between its marks, so its centre is a mean and needn't be a level. Weight in a distant band can pull a mark far out, and the centre too.", "The shares of the highest filled and the lowest empty state are means over any states that are degenerate with them. Those within 0.3 eV can differ, since a flatter band nearby can outweigh that state.", "The rest of the states lies in shells that aren't named, such as most elements' outer s, or in no orbital, as between the atoms.", "These states are calculated without spin–orbit coupling, which would split Br 4p.", "The remaining notes are on the crystal's structure and ground state.", "In a crystal of molecules, the gap in r²SCAN+rVV10 was typically 35 to 45% narrower than by G₀W₀ in our tests."], "caution": "Some of these results are doubtful; see the notes after them.", "values": {"filled_shells": {"C 2p": {"electrons_per_atom": 2.5, "centre_eV": -5.51, "lower_mark_eV": -9.0, "upper_mark_eV": -2.1}, "H 1s": {"electrons_per_atom": 0.7, "centre_eV": -5.42, "lower_mark_eV": -9.3, "upper_mark_eV": -1.6}, "O 2p": {"electrons_per_atom": 4.5, "centre_eV": -3.81, "lower_mark_eV": -8.2, "upper_mark_eV": -1.2}, "N 2p": {"electrons_per_atom": 3.4, "centre_eV": -4.83, "lower_mark_eV": -10.5, "upper_mark_eV": -0.4}, "Br 4p": {"electrons_per_atom": 5.0, "centre_eV": -2.29, "lower_mark_eV": -5.6, "upper_mark_eV": -0.6}}, "shares_within_0.3_eV_of_the_valence_band_top_percent": {"Br 4p": 54, "C 2p": 33, "N 2p": 6, "O 2p": 3, "H 1s": 2, "the rest": 2}, "shares_within_0.3_eV_of_the_conduction_band_bottom_percent": {"C 2p": 56, "Br 4p": 28, "H 1s": 2, "N 2p": 1, "O 2p": 1, "the rest": 13}, "shares_of_the_highest_filled_state_percent": {"Br 4p": 65, "C 2p": 33, "the rest": 1}, "shares_of_the_lowest_empty_state_percent": {"C 2p": 58, "Br 4p": 25, "H 1s": 2, "N 2p": 1, "O 2p": 1, "the rest": 13}}, "structure": {"cell": {"a": 21.634, "b": 6.213, "c": 12.705, "beta": 116.03}, "sites": [["C", "8f", 0.0322, 0.0235, 0.2446], ["C", "8f", 0.046, 0.0985, 0.6713], ["C", "8f", 0.1124, 0.1137, 0.6617], ["C", "8f", 0.179, 0.444, 0.6813], ["C", "8f", 0.1902, 0.2848, 0.855], ["C", "8f", 0.241, 0.4724, 0.881], ["H", "8f", 0.1023, 0.1373, 0.5704], ["H", "8f", 0.1416, 0.0357, 0.194], ["H", "8f", 0.1555, 0.3053, 0.8959], ["H", "8f", 0.2172, 0.1309, 0.8819], ["H", "8f", 0.2056, 0.0815, 0.0777], ["H", "8f", 0.2334, 0.4011, 0.4336], ["O", "8f", 0.1636, 0.4795, 0.5785], ["O", "8f", 0.2274, 0.4373, 0.268], ["N", "8f", 0.1533, 0.2936, 0.7282], ["Br", "8f", 0.024, 0.2879, 0.9278], ["Br", "8f", 0.0978, 0.2217, 0.3489]], "relaxed_in": "r²SCAN+rVV10", "starting_structure": "a measured one from the Crystallography Open Database"}, "ground_state": {"method": "r²SCAN+rVV10", "program": "our DFT code", "energy_above_hull_meV_per_atom": 307, "magnetic_order": "none"}, "notes_on_the_results": {"notes": ["What a shell has below the lowest energy that is counted, as in the 2s bands of N, O and F, is left out, so its count can be short. That limit may run through a band here, so the marks and centres of N 2p may depend on it.", "The remaining notes are on the crystal's structure and ground state.", "Its volume ends 6% smaller than in the measured structure from which it began. The calculation leaves out thermal and zero-point expansion."]}, "run_times": {"this_property": ["Our DFT code, r²SCAN+rVV10 single point with density of states (68 atoms, 75 k-points, 500-point k-mesh for the density of states): 5.0 min on 16 vCPUs (Intel Xeon)."]}}